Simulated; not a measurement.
{"formula": "CaCo2In3", "space_group": "Cmcm", "property": "orbital make-up of the electronic states", "method": {"name": "r²SCAN, with Löwdin's projections of the states", "program": "our DFT code", "known_error": "In our tests on 61 crystals, our DFT code and VASP agreed within 0.05 eV on a centre and 1 point on a share nine times in ten, but another choice of orbitals often changes a share by 10 to 60% of itself, and typically moves a centre by 0.1 eV, or by 0.3 for an early metal's d and 0.7 for a metal's p."}, "notes": ["Our DFT code projects the states on free atoms' orbitals, made orthogonal by Löwdin's method, and our own script averages over energy, so counts and shares are approximate.", "A shell's centre is the mean energy of the middle 80% of its filled states, over all its element's atoms, and its marks are the means around their 10% and 90% points. Its count includes its share of the bonds, so a formally empty shell has one too.", "Energies are from the Fermi level, and states are counted down to −12 eV, or −17 for In 5s and In 5p. A shell may have gaps between its marks, so its centre is a mean and needn't be a level. Weight in a distant band can pull a mark far out, and the centre too.", "Densities of states are of both spins, and are converged to about 5%, except beside narrow peaks and in dips. Those at the Fermi level are averaged over about 0.1 eV, so beside a steep edge they take in its tail.", "The rest of the states lies in shells that aren't named, such as most elements' outer s, or in no orbital, as between the atoms. Most metals' empty p shells aren't projected on, so their neighbours' counts and shares take in part of that weight.", "The empty d shell of Ca is projected on for the shares, and not for the counts.", "The d shell of Ca is wide enough to take in part of the neighbours' states, so its weight at the Fermi level can be too high.", "These states are calculated without spin–orbit coupling, which would split In 5p.", "The remaining notes are on the crystal's structure and ground state.", "r²SCAN puts the magnetic metals Cr, Fe and Co too low in energy beside many of their compounds, so one that has been made can seem unstable, most of all where that element is among its competing phases.", "r²SCAN can give a metal moments that are too large, or that the real one lacks, and can choose the wrong order."], "caution": "The crystal's structure or ground state is in some doubt; see the notes after the results.", "structure": {"cell": {"a": 9.893, "b": 9.009, "c": 5.43}, "sites": [["Ca", "4c", 0, 0.1144, 0.25], ["Co", "8e", 0.2643, 0, 0], ["In", "4c", 0, 0.4691, 0.25], ["In", "8g", 0.1773, 0.7632, 0.25]], "relaxed_in": "r²SCAN", "starting_structure": "a guess, made by putting other elements into a known structure and scaling its cell"}, "values": {"filled_shells": {"Co 3d": {"electrons_per_atom": 7.8, "centre_eV": -2.24, "lower_mark_eV": -3.7, "upper_mark_eV": -0.9}, "In 5s": {"electrons_per_atom": 1.3, "centre_eV": -5.73, "lower_mark_eV": -8.8, "upper_mark_eV": -2.0}, "In 5p": {"electrons_per_atom": 2.4, "centre_eV": -3.12, "lower_mark_eV": -7.2, "upper_mark_eV": -0.7}}, "states_at_the_fermi_level_per_eV_per_atom": 0.39, "mean_states_per_eV_per_atom_in_ranges_from_the_fermi_level": {"−1.5 to 0 eV": 0.76, "−0.3 to 0 eV": 0.47, "0 to 0.3 eV": 0.41, "0 to 1.5 eV": 0.56}, "shares_at_the_fermi_level_percent": {"In 5p": 38, "Co 3d": 37, "Ca 3d": 12, "In 5s": 5, "the rest": 7}, "states_at_the_fermi_level_per_eV_per_atom_of_its_element": {"Ca 3d": 0.27, "Co 3d": 0.43, "In 5s": 0.042, "In 5p": 0.3}}, "ground_state": {"method": "r²SCAN", "program": "our DFT code", "energy_above_hull_meV_per_atom": 210, "magnetic_order": "ferromagnetic"}, "notes_on_the_results": {"notes": ["Within 1.5 eV of the Fermi level the density of states, per eV and atom and averaged over about 0.1 eV, is highest (1.30) at −1.25 eV. Within 1.5 eV of the Fermi level it is lowest (0.32) at −0.55 eV.", "The remaining notes are on the crystal's structure and ground state.", "The crystal's relaxation moved far from the starting structure."]}, "run_times": {"this_property": ["Our DFT code, r²SCAN single point with density of states, 2 runs (12 atoms, 252 k-points, 1,200-point k-mesh for the density of states, spin-polarised): 75 to 83 s each on 16 vCPUs (AMD EPYC).", "Of these, the runs added for the analysis of the shells (methods run: r²SCAN) used 20 vCPU-minutes.", "Of these, the runs added for the analysis of the Fermi level (methods run: r²SCAN) used 22 vCPU-minutes.", "A calculation may also rest on runs that weren't added for it."]}}